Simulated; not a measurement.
{"formula": "Ba4Sb2N", "space_group": "I4/mmm", "property": "electric field gradients and quadrupole couplings", "method": {"name": "r²SCAN+rVV10", "program": "dft", "known_error": "In our tests on 74 crystals, none a known magnet or with a U, 83 quadrupole couplings lay typically 10% from the measured ones, but small ones can be far off, and in four salts with nearly degenerate d orbitals Fe's Mössbauer splittings were mostly 1.6 to 3 times too large."}, "notes": ["The gradients are for atoms at rest. Vzz is the tensor's principal value of largest size. A coupling is the size of eQVzz/h, for the isotope's tabulated quadrupole moment Q (Stone, IAEA, INDC(NDS)-0833, 2021). A site's number counts its element's sites in the structure's order.", "Spin–orbit coupling is left out, which can move the gradients at and beside Sb. In our tests it moved some heavy elements' by next to nothing, and Bi's in Bi₂Se₃ by over half.", "The gradients are those of the magnetic state, whose order, uneven filling of the orbitals or slight distortion can give a site a gradient or an asymmetry that the structure's symmetry forbids. Where it makes a site's atoms differ, the largest is given. An NQR line leaves out the hyperfine field of that order, which would split it.", "The remaining notes are on the crystal's structure and ground state.", "r²SCAN+rVV10 can give a metal moments that are too large, or that the real one lacks, and can choose the wrong order."], "caution": "Some of these results are doubtful; see the notes after them.", "values": {"sites": {"Ba1": {"Vzz_1e21_V_per_m2": -12.7, "asymmetry": 0.51, "isotope": "137Ba", "quadrupole_coupling_size_MHz": 72.4, "highest_NQR_line_MHz": 37.7}, "Ba2": {"Vzz_1e21_V_per_m2": -5.27, "asymmetry": 0.0, "isotope": "137Ba", "quadrupole_coupling_size_MHz": 30.1, "highest_NQR_line_MHz": 15.0}, "Sb": {"Vzz_1e21_V_per_m2": -4.87, "asymmetry": 0.0, "Vzz_axis": "along c (towards a neighbouring Ba)", "isotope": "121Sb", "quadrupole_coupling_size_MHz": 64.0, "highest_NQR_line_MHz": 19.2}, "N": {"Vzz_1e21_V_per_m2": -0.81, "asymmetry": 0.0, "isotope": "14N", "quadrupole_coupling_size_MHz": 0.402, "highest_NQR_line_MHz": 0.301}}}, "structure": {"cell": {"a": 5.267, "c": 18.321}, "sites": [["Ba", "4c", 0, 0.5, 0], ["Ba", "4e", 0, 0, 0.1694], ["Sb", "4e", 0, 0, 0.3621], ["N", "2a", 0, 0, 0]], "relaxed_in": "r²SCAN+rVV10", "starting_structure": "a calculated one from the Alexandria database"}, "ground_state": {"method": "r²SCAN+rVV10", "program": "dft", "energy_above_hull_meV_per_atom": 85, "magnetic_order": "ferromagnetic", "kind_of_order_is_decided_in_this_method": false}, "notes_on_the_results": {"notes": ["At Sb, a coarser mesh of k-points changes the gradient by 6%.", "By Löwdin's projections, Sb's p orbital along the axis of Vzz holds 1.34 electrons, and the two across it 1.31 each on average. These counts move charge from anions to cations, so they compare only between sites with like neighbours, and to about 0.03 electron. In our tests an imbalance of under 0.2 electron followed the gradient poorly.", "At Ba1, Ba2 and N, a coarser mesh of k-points may change the gradient by up to a quarter, or by 0.04 × 10²¹ V/m² where it is small.", "The remaining notes are on the crystal's structure and ground state.", "The magnetic order is undecided, since the lowest states are too close to rank with confidence."]}, "run_times": {"this_property": ["r²SCAN+rVV10 single point with electric field gradients, 2 runs (7 atoms, spin-polarised): 34 s (800 k-points) and 68 s (1,728 k-points) on 16 vCPUs (Intel Xeon).", "r²SCAN+rVV10 single point (7 atoms, 392 k-points, spin-polarised): 46 s on 16 vCPUs (Intel Xeon).", "Together these used 39 vCPU-minutes."]}}